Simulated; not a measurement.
{"formula": "Pd3Te2", "space_group": "Ibam", "property": "band gap", "method": {"name": "HSE06, without phonons or spin–orbit coupling", "program": "dft", "known_error": "In our tests HSE06 closed several narrow gaps, of up to 0.3 eV, and an optical one of 0.75 eV. A zero can also be false where the real crystal has a lower symmetry."}, "notes": ["The calculation keeps the crystal's symmetry, so it could miss a gap that needs orbitals or charges to order, or atoms to pair."], "structure": {"cell": {"a": 6.565, "b": 10.977, "c": 5.554}, "sites": [["Pd", "4a", 0, 0, 0.25], ["Pd", "8j", 0.1493, 0.3904, 0], ["Te", "8j", 0.2509, 0.146, 0]], "relaxed_in": "r²SCAN", "starting_structure": "a calculated one from the Alexandria database"}, "values": {"band_gap_eV": 0.0, "band_gap_with_spin_orbit_eV": null}, "ground_state": {"method": "r²SCAN", "program": "dft", "energy_above_hull_meV_per_atom": 60, "band_gap_eV": 0.0, "band_gap_with_spin_orbit_eV": 0.0, "magnetic_order": "none"}, "notes_on_the_results": {"notes": ["HSE06 with spin–orbit coupling wasn't run, since so plain a metal would have no gap with it either.", "The remaining notes are on the crystal's structure and ground state.", "The crystal lies 60 meV per atom above another structure of this formula, one from OQMD in space group R32."]}, "run_times": {"this_property": ["HSE06 single point with band energies (10 atoms, 75 k-points, bands at 11 k-points): 28 s on 16 vCPUs (AMD EPYC).", "HSE06 single point (10 atoms, 75 k-points): 21 s on 16 vCPUs (AMD EPYC).", "Together these used 13 vCPU-minutes."]}}